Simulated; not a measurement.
{"formula": "Rh2SnAs", "space_group": "P2_1/c", "property": "orbital make-up of the electronic states", "method": {"name": "r²SCAN, with Löwdin's projections of the states", "program": "our DFT code", "known_error": "In our tests on 61 crystals, our DFT code and VASP agreed within 0.05 eV on a centre and 1 point on a share nine times in ten, but another choice of orbitals often changes a share by 10 to 60% of itself, and typically moves a centre by 0.1 eV, or by 0.3 for an early metal's d and 0.7 for a metal's p."}, "notes": ["Our DFT code projects the states on free atoms' orbitals, made orthogonal by Löwdin's method, and our own script averages over energy, so counts and shares are approximate.", "A shell's centre is the mean energy of the middle 80% of its filled states, over all its element's atoms, and its marks are the means around their 10% and 90% points. Its count includes its share of the bonds, so a formally empty shell has one too.", "Energies are from the Fermi level, and states are counted down to −12 eV, or −17 for Sn 5s, Sn 5p, As 4s and As 4p. A shell may have gaps between its marks, so its centre is a mean and needn't be a level. Weight in a distant band can pull a mark far out, and the centre too.", "Densities of states are of both spins, and are converged to about 5%, except beside narrow peaks and in dips. Those at the Fermi level are averaged over about 0.1 eV, so beside a steep edge they take in its tail.", "The rest of the states lies in shells that aren't named, such as most elements' outer s, or in no orbital, as between the atoms. Most metals' empty p shells aren't projected on, so their neighbours' counts and shares take in part of that weight.", "These states are calculated without spin–orbit coupling, which would split Sn 5p."], "values": {"filled_shells": {"Rh 4d": {"electrons_per_atom": 8.3, "centre_eV": -2.98, "lower_mark_eV": -5.3, "upper_mark_eV": -1.3}, "Sn 5s": {"electrons_per_atom": 1.4, "centre_eV": -8.0, "lower_mark_eV": -9.7, "upper_mark_eV": -3.6}, "Sn 5p": {"electrons_per_atom": 2.5, "centre_eV": -3.75, "lower_mark_eV": -7.5, "upper_mark_eV": -1.1}, "As 4s": {"electrons_per_atom": 1.6, "centre_eV": -12.24, "lower_mark_eV": -13.3, "upper_mark_eV": -6.8}, "As 4p": {"electrons_per_atom": 3.3, "centre_eV": -4.8, "lower_mark_eV": -6.9, "upper_mark_eV": -1.6}}, "states_at_the_fermi_level_per_eV_per_atom": 0.18, "mean_states_per_eV_per_atom_in_ranges_from_the_fermi_level": {"−1.5 to 0 eV": 0.53, "−0.3 to 0 eV": 0.2, "0 to 0.3 eV": 0.24, "0 to 1.5 eV": 0.42}, "shares_at_the_fermi_level_percent": {"Rh 4d": 56, "As 4p": 20, "Sn 5p": 13, "As 4s": 3, "Sn 5s": 3, "the rest": 4}, "states_at_the_fermi_level_per_eV_per_atom_of_its_element": {"Rh 4d": 0.2, "Sn 5s": 0.023, "Sn 5p": 0.097, "As 4s": 0.025, "As 4p": 0.14}}, "structure": {"cell": {"a": 7.416, "b": 6.405, "c": 5.682, "beta": 90.16}, "sites": [["Rh", "4e", 0.1007, 0.2027, 0.4966], ["Rh", "4e", 0.3384, 0.7086, 0.0044], ["Sn", "4e", 0.3823, 0.1004, 0.2066], ["As", "4e", 0.1232, 0.5648, 0.3057]], "relaxed_in": "r²SCAN", "starting_structure": "a calculated one from the Alexandria database"}, "ground_state": {"method": "r²SCAN", "program": "our DFT code", "energy_above_hull_meV_per_atom": 0, "magnetic_order": "none"}, "notes_on_the_results": {"notes": ["Within 1.5 eV of the Fermi level the density of states, per eV and atom and averaged over about 0.1 eV, is highest (1.18) at the lower end of that range. Within 1.5 eV of the Fermi level it is lowest (0.18) at −0.05 eV."]}, "run_times": {"this_property": ["Our DFT code, r²SCAN single point with density of states (16 atoms, 180 k-points, 1,080-point k-mesh for the density of states): 67 s on 16 vCPUs (AMD EPYC)."]}}